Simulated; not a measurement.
{"formula": "MnFeGe", "space_group": "P-62m", "property": "optical response and colour of a metal", "method": {"name": "r²SCAN", "program": "dft", "known_error": "In our tests on 21 metals, its reflectance near 633 nm missed the measured one by 4 percentage points in the median, but by 19 to 28 in copper, TiN and AuAl₂, and in an earlier test by 38 in VN."}, "notes": ["The spectrum is that of independent particles, without local fields or spin–orbit coupling. The free electrons' damping isn't calculated, but taken as 0.1 eV. The transitions between bands are smeared by 0.1 eV, and their lifetimes, which would smooth peaks and dips, are left out.", "A reflectance is a flat surface's at normal incidence, and the colour is that of its mirror reflection in daylight. They and ε are means over polarisations. The film is free-standing and has that mean ε, and the sunlight is AM1.5G. The sphere is far smaller than the wavelength, and a value for a range is a mean over photon energy.", "These are the figures of the magnetic order that is given, and can change much with that order. The plasma energy and colour can be far off if the moments are false.", "The lowest plasmon is taken as the first energy at which ε₁ rises through zero with an ε₂ under 2, or under 5 if that zero is sharp. The strongest peak of energy loss can lie far higher. Over 8 eV ε₁ often grazes zero, so the plasmon can be many eV wide, and another zero could have counted. Its energy hasn't been tested against measurement.", "The remaining notes are on the crystal's structure and ground state.", "r²SCAN puts the magnetic metals Cr, Fe and Co too low in energy beside many of their compounds, so one that has been made can seem unstable, most of all where that element is among its competing phases.", "r²SCAN can give a metal moments that are too large, or that the real one lacks, and can choose the wrong order.", "r²SCAN's large moments on Mn made several metals' volumes over 5% too large in our tests."], "caution": "The crystal's structure or ground state is in some doubt; see the notes after the results.", "structure": {"cell": {"a": 6.561, "c": 3.167}, "sites": [["Mn", "3f", 0.388, 0, 0], ["Fe", "3g", 0.73, 0, 0.5], ["Ge", "1a", 0, 0, 0], ["Ge", "2d", "1/3", "2/3", 0.5]], "relaxed_in": "r²SCAN", "starting_structure": "a calculated one from the Alexandria database"}, "values": {"unscreened_plasma_energy_of_free_electrons_eV": 3.2, "least_unscreened_plasma_energy_over_polarisations_eV": 2.91, "polarisation_of_plasmon_and_onset": "along c", "lowest_plasmon_eV": 19.9, "interband_onset_eV": null, "reflectance_percent": {"450 nm": 52, "550 nm": 57, "633 nm": 57, "650 nm": 57}, "permittivity_at_633_nm": {"ε1": 1.3, "ε2": 26}, "interband_ε2": {"0.5 eV": 24, "0.75 eV": 26, "1 eV": 28, "1.25 eV": 34, "1.5 eV": 37, "2 eV": 25, "3 eV": 13, "5 eV": 9.8}, "colour_CIELAB": {"L*": 80, "a*": -1, "b*": 4, "C*": 5}, "sunlight_absorbed_by_an_opaque_piece_percent": 43, "daylight_through_a_10_nm_film_percent": 20, "width_of_hyperbolic_range_eV": 0.0, "absorption_of_a_small_sphere_in_water_um2_per_um3": {"400 to 700 nm": 15, "700 to 1350 nm": 3.7}, "mean_interband_ε2_from_800_to_2500_nm": 30}, "ground_state": {"method": "r²SCAN", "program": "dft", "energy_above_hull_meV_per_atom": 31, "magnetic_order": "ferromagnetic"}, "notes_on_the_results": {"notes": ["The free electrons' plasma energy is 3.20 eV (2.9 across c and 3.7 along c). The plasmon is given for light polarised along c, where the crystal conducts best. That polarisation's ε₁ first rises through zero at 0.75 eV, but with an ε₂ of 17 that is too damped to count as a plasmon. The lowest zero that is sharp, or has little loss, is the plasmon at 19.90 eV.", "Up to 8 eV, the mean ε₂ of the transitions between bands has local peaks of 36 at 1.4 eV and 10 at 5.3 eV. For light polarised along c, the ε₂ of the transitions between bands is already over 1 at 0.3 eV, the lowest energy that is looked at, so no onset is given. A clear window, in which it stays under 1 just above the plasmon, is looked for only where the plasmon lies under 5 eV.", "At 633 nm, by axis, ε is −1.4 + 25i across c and 6.6 + 26i along c. Depending on the polarisation, it reflects 58% across c and 55% along c, a contrast of 4 points by the unrounded values.", "The absorption of a small sphere of it in water has no strong, clear peak between 0.5 and 5 eV, but rises to 41 μm² per μm³ by 5 eV. The sphere's plasmon needs ε₁ near −3.5 and a small ε₂.", "From 1.61 eV to 2.12 eV, ε₁ is negative for one polarisation and positive for another, and that is the widest of several such stretches. But to count as hyperbolic it has to be larger in size than ε₂ in both, and no such range is 0.05 eV wide. Within that stretch it comes nearest at 1.72 eV, where ε is −2.2 + 31i across c and 5.6 + 23i along c.", "The remaining notes are on the crystal's structure and ground state.", "The crystal lies 31 meV per atom above another structure of this formula, one built by analogy with a form of MnNiGe, in space group Pnma."]}, "run_times": {"this_property": ["r²SCAN single point with independent-particle optics (9 atoms, 1,024 k-points, 68 empty bands, k·p interpolation between the k-points, spin-polarised): 29 min on 4 vCPUs (AMD EPYC)."]}}